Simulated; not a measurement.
{"formula": "YOF", "space_group": "P2_1/c", "property": "Raman spectrum", "method": {"name": "harmonic modes at Γ, from force constants, Born charges and Raman tensors by perturbation theory in r²SCAN, with Placzek's formula for a powder's areas at 532 nm and 300 K, off resonance", "program": "The DFT code, with our own scripts for the modes, their symmetries and their areas", "known_error": "In our tests on 40 insulators, half of 110 measured Raman lines were met within 1.4%, and nine in ten within 7%; the line of largest area was the one that is measured strongest in 8 of 10 crystals (whose spectra we took from memory), and no efficiency was set against a measured one."}, "notes": ["Strongest means of largest area. Widths aren't calculated, and a narrow line may stand taller.", "Only a few kinds of bond are examined in naming a mode's motion, so it may also stretch others.", "The remaining notes are on the crystal's structure and ground state.", "The gap in r²SCAN is typically 20 to 30% too narrow, by our tests."], "caution": "Some of these results are doubtful; see the notes after them.", "structure": {"cell": {"a": 5.607, "b": 5.502, "c": 5.596, "beta": 99.7}, "sites": [["Y", "4e", 0.1953, 0.0245, 0.2863], ["O", "4e", 0.036, 0.7478, 0.51], ["F", "4e", 0.4468, 0.1868, 0.6422]], "relaxed_in": "r²SCAN", "starting_structure": "a calculated one from the Alexandria database"}, "values": {"lines_allowed_by_symmetry": 18, "strongest_line_cm-1": 525, "strongest_line_percent_of_area": 14, "strongest_line_efficiency_1e-9_per_cm_per_sr": 21, "total_efficiency_1e-9_per_cm_per_sr": 140, "lines": [{"frequency_cm-1": 62, "symmetry": "Ag", "area_percent_of_strongest": 8, "kinetic_energy_and_motion": "F 97%"}, {"frequency_cm-1": 162, "symmetry": "Ag", "area_percent_of_strongest": 6, "kinetic_energy_and_motion": "Y 94%"}, {"frequency_cm-1": 177, "symmetry": "Ag", "area_percent_of_strongest": 32, "kinetic_energy_and_motion": "Y 97%"}, {"frequency_cm-1": 182, "symmetry": "Bg", "area_percent_of_strongest": 19, "kinetic_energy_and_motion": "Y 69%, F 30%"}, {"frequency_cm-1": 191, "symmetry": "Bg", "area_percent_of_strongest": 13, "kinetic_energy_and_motion": "Y 94%"}, {"frequency_cm-1": 201, "symmetry": "Bg", "area_percent_of_strongest": 11, "kinetic_energy_and_motion": "F 67%, Y 32%"}, {"frequency_cm-1": 243, "symmetry": "Ag", "area_percent_of_strongest": 19, "kinetic_energy_and_motion": "F 84%; stretches Y–F"}, {"frequency_cm-1": 273, "symmetry": "Bg", "area_percent_of_strongest": 27, "kinetic_energy_and_motion": "Y 50%, F 44%; stretches Y–F"}, {"frequency_cm-1": 293, "symmetry": "Ag", "area_percent_of_strongest": 68, "kinetic_energy_and_motion": "Y 93%"}, {"frequency_cm-1": 307, "symmetry": "Bg", "area_percent_of_strongest": 47, "kinetic_energy_and_motion": "Y 45%, F 36%, O 19%"}, {"frequency_cm-1": 313, "symmetry": "Ag", "area_percent_of_strongest": 35, "kinetic_energy_and_motion": "F 55%, O 42%; stretches Y–F"}, {"frequency_cm-1": 332, "symmetry": "Ag", "area_percent_of_strongest": 24, "kinetic_energy_and_motion": "O 95%; stretches Y–O"}, {"frequency_cm-1": 334, "symmetry": "Bg", "area_percent_of_strongest": 100, "kinetic_energy_and_motion": "F 52%, O 42%; stretches Y–F"}, {"frequency_cm-1": 399, "symmetry": "Ag", "area_percent_of_strongest": 14, "kinetic_energy_and_motion": "F 55%, O 43%; stretches Y–F"}, {"frequency_cm-1": 409, "symmetry": "Bg", "area_percent_of_strongest": 74, "kinetic_energy_and_motion": "F 64%, O 34%; stretches Y–F"}, {"frequency_cm-1": 510, "symmetry": "Bg", "area_percent_of_strongest": 88, "kinetic_energy_and_motion": "O 98%; stretches Y–O"}, {"frequency_cm-1": 525, "symmetry": "Ag", "area_percent_of_strongest": 100, "kinetic_energy_and_motion": "O 99%; stretches Y–O"}, {"frequency_cm-1": 611, "symmetry": "Bg", "area_percent_of_strongest": 7, "kinetic_energy_and_motion": "O 97%; stretches Y–O"}], "optical_modes_by_where_symmetry_allows_them": {"Raman": "9Ag + 9Bg", "infrared": "8Au + 7Bu"}, "mean_electronic_permittivity": 3.07}, "ground_state": {"method": "r²SCAN", "program": "dft", "energy_above_hull_meV_per_atom": 6, "magnetic_order": "none"}, "notes_on_the_results": {"notes": ["The line at 334 cm⁻¹ is 100% as strong as the strongest, so a small error could make them change places.", "In the vibration at 525 cm⁻¹, with the largest move of an atom taken as 0.1 Å, the first-order changes of length include −0.07 to +0.08 Å for Y–O (2.23 to 2.28 Å long, and changing most at 2.23).", "A separate calculation of its harmonic spectrum, by frozen waves, found no imaginary mode at its own wavevectors.", "The remaining notes are on the crystal's structure and ground state.", "The crystal lies 6 meV per atom above another structure of this formula, a measured one (COD 2106385) in space group R-3m."]}, "run_times": {"this_property": ["r²SCAN DFPT Γ-point phonons, permittivity and Born charges with their ground state (12 atoms, 60 k-points, further k-points of its own for the field's response): 19 s on 16 vCPUs (AMD EPYC).", "r²SCAN DFPT Raman tensors and χ⁽²⁾ with their ground state (12 atoms, 3×3×3 k-mesh, 4×4×4 k-mesh for the density and further k-points of its own for the field's response): 17 s on 16 vCPUs (AMD EPYC).", "Together these used 9.6 vCPU-minutes."]}}